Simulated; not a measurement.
{"formula": "Ti(SO4)2·2H2O", "space_group": "P2_1/c", "property": "spin–orbit splittings at the band edges", "method": {"name": "r²SCAN with spin–orbit coupling", "program": "dft", "known_error": "In our tests on 11 semiconductors with no atom heavier than tellurium, r²SCAN's split-off energies were typically 5% under the measured ones (in Carrier and Wei, arXiv:cond-mat/0403409), while its gaps are usually too narrow, and its spin splittings have had only one test against measurement (Sakano et al., arXiv:1205.3005)."}, "notes": ["The bands, and so the gap, were made self-consistent with spin–orbit coupling, with no atom moved.", "The crystal has an inversion, which with time reversal keeps every level twofold, so no band's spins are split.", "The remaining notes are on the crystal's structure and ground state.", "The gap in r²SCAN+rVV10 is typically 20 to 30% too narrow, by our tests."], "values": {"r²SCAN_gap_without_the_coupling_eV": 2.84, "r²SCAN_gap_with_the_coupling_eV": 2.84, "valence_top_at": "Γ", "conduction_bottom_at": "Γ", "valence_spin_splitting_meV": 0, "valence_spin_splitting_coefficient_α_eV_Å": 0, "conduction_spin_splitting_meV": 0, "conduction_spin_splitting_coefficient_α_eV_Å": 0}, "structure": {"cell": {"a": 6.994, "b": 5.439, "c": 9.681, "beta": 107.56}, "sites": [["Ti", "2a", 0, 0, 0], ["H", "4e", 0.2597, 0.1592, 0.4694], ["H", "4e", 0.3739, 0.1541, 0.0966], ["S", "4e", 0.2491, 0.7623, 0.7967], ["O", "4e", 0.0708, 0.6563, 0.3428], ["O", "4e", 0.1607, 0.7357, 0.6328], ["O", "4e", 0.2391, 0.2153, 0.0386], ["O", "4e", 0.3193, 0.5258, 0.8593], ["O", "4e", 0.4001, 0.5475, 0.326]], "relaxed_in": "r²SCAN+rVV10", "starting_structure": "a guess, made by putting other elements into another crystal's structure, and relaxing or resizing it with learned potentials"}, "ground_state": {"method": "r²SCAN+rVV10", "program": "dft", "energy_above_hull_meV_per_atom": 3, "magnetic_order": "none"}, "notes_on_the_results": {"notes": ["Without the coupling, neither edge is a threefold level that lies clear of the other bands, so no split-off energy is given."]}, "run_times": {"this_property": ["r²SCAN single point (34 atoms, 36 k-points): 22 s on 4 vCPUs (Intel Xeon).", "r²SCAN single point (34 atoms, 120 k-points): 7 s on 16 vCPUs (AMD EPYC).", "r²SCAN single point with band energies, 2 runs (34 atoms, 36 k-points): 6 s (bands at 11 k-points) and 10 s (bands at 84 k-points) on 16 vCPUs (AMD EPYC).", "r²SCAN+SOC single point with band energies (34 atoms, 36 k-points, with a search for the band edges over many further k-points): 13 s on 16 vCPUs (AMD EPYC).", "Together these used 11 vCPU-minutes."]}}